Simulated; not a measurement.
{"formula": "TaCoSn", "space_group": "F-43m", "property": "surface energy and band edges", "of": {"face": "(3 1 1)", "terminations": ["half a plane of Sn, with Ta at 0.89 Å beneath it as cut", "half a plane of Sn, with Co at 0.45 Å beneath it as cut"]}, "method": {"name": "r²SCAN on a slab, with HSE06 for the band edges that are marked so", "program": "dft", "known_error": "In our tests on ten faces, ionisation energies were on average 0.4 eV off in HSE06 and 0.8 in r²SCAN, and up to 1.1 and 1.7 too low (MgO), and seven faces' affinities 0.3 and 0.4 eV off on average, and up to 0.9 and 1.2; the surface energy is untested."}, "notes": ["The slab has no spin, so any moment that Co would take up at the face is left out.", "The band edges given are the crystal's own.", "The surface stress is rough: in our test on one face of a metal, it went from 0.8 to 1.9 N/m with the mesh and the thickness.", "The cut leaves half of one plane on each side, and a face that ends in a whole plane can have very different values.", "The cut breaks 17.2 Ta–Sn (2.96 Å), 10.3 Co–Sn (2.56 Å) and 10.3 Ta–Co (2.56 Å) bonds per nm², for the two new faces together.", "The slab's two sides differ, so its energy and stress are their means, and any pair of numbers is in the order of the terminations.", "The slab is bare and stoichiometric. A learned potential (PET-OMat) chose its cut and starting positions, from which r²SCAN relaxed it, with its middle held. A reconstruction may have been missed.", "The values leave out spin–orbit coupling.", "The remaining notes are on the crystal's structure and ground state.", "In an intermetallic compound, boride, carbide or silicide of a transition metal, the gap in r²SCAN can be too wide as well as too narrow."], "caution": "Some of these results are doubtful; see the notes after them.", "structure": {"cell": {"a": 5.919}, "sites": [["Ta", "4a", 0, 0, 0], ["Co", "4c", 0.25, 0.25, 0.25], ["Sn", "4b", 0.5, 0.5, 0.5]], "relaxed_in": "r²SCAN", "starting_structure": "a calculated one from the Materials Cloud three-dimensional crystals database, as copied in the data set Massive Atomic Diversity", "slab": {"atoms": 72, "thickness_A": 21.4, "surface_cell": {"a": 7.25, "b": 8.37, "gamma": 73.2}}}, "values": {"mean_surface_energy_J_per_m2": 2.65, "ionisation_energy_eV": [4.99, 5.0], "electron_affinity_eV": [3.78, 3.79], "ionisation_energy_hse06_eV": [5.2, 5.38], "electron_affinity_hse06_eV": [3.67, 3.85], "work_function_eV": [4.37, 4.38], "mean_tensile_surface_stress_averaged_over_directions_N_per_m": 1.6, "outer_atoms_move_out_from_slab_middle_A": [{"Sn": -0.29}, {"Sn": 0.09}]}, "ground_state": {"method": "r²SCAN", "program": "dft", "energy_above_hull_meV_per_atom": 0, "magnetic_order": "none"}, "notes_on_the_results": {"notes": ["The slab has no gap, because its faces have states of their own or charge passes between them. Moments or a larger reconstruction could open a gap and lower the energy.", "HSE06 was run on a mesh that is coarse for a slab with no gap, so its band edges are less sure.", "Another cut of this face gives 2.78 J/m², as the mean of its two sides.", "Another cut of this face, which the learned potential puts about as low or lower, wasn't calculated to the end or failed a check."]}, "run_times": {"this_property": ["The learned potential PET-OMat, first guess at the structure, which DFT may not use (3 atoms): 10 s on 4 vCPUs (AMD EPYC).", "The learned potential PET-OMat, screening and relaxations of candidate slabs, 4 runs (at most 128 atoms): from 27 s (1 face) to 99 s (7 faces) on 16 vCPUs, summing to 3.4 min.", "r²SCAN single point, 13 runs: from 8 s (3 atoms, 200 k-points) to 1.8 min (3 atoms, 3,848 k-points) on 4 vCPUs (AMD EPYC), summing to 9.4 min.", "r²SCAN single point, 18 runs: from 23 s (42 atoms, 16 k-points, cell with vacuum) to 7.0 min (72 atoms, 56 k-points, cell with vacuum) on 16 vCPUs (AMD EPYC), summing to 39 min.", "r²SCAN relaxation in a fixed cell, 10 runs (cell with vacuum): from 29 s (27 atoms, 16 k-points, 6 steps) to 6.1 min (72 atoms, 25 k-points, 6 steps) on 16 vCPUs (AMD EPYC), summing to 18 min.", "r²SCAN relaxation in a fixed cell (21 atoms, 12 k-points, cell with vacuum, 7 steps): 75 s on 4 vCPUs (AMD EPYC).", "r²SCAN single point with band energies, 2 runs (cell with vacuum): 52 s (30 atoms, 35 k-points, bands at 33 k-points) and 1.8 min (42 atoms, 100 k-points, bands at 28 k-points) on 16 vCPUs (AMD EPYC).", "r²SCAN single point with band energies, 2 runs (3 atoms, bands at 1 k-point): 6 s (7×7×7 k-mesh) and 6 s (5×5×5 k-mesh) on 4 vCPUs (AMD EPYC).", "HSE06 single point with band energies (3 atoms, 7×7×7 k-mesh, bands at 4 k-points): 13 s on 16 vCPUs (Intel Xeon 6975P-C).", "HSE06 single point, 3 runs (cell with vacuum): from 7.1 min (21 atoms, 12 k-points) to 47 min (30 atoms, 16 k-points) on 16 vCPUs (AMD EPYC), summing to 88 min.", "HSE06 single point (54 atoms, 9 k-points, cell with vacuum): 8.3 min on 16 vCPUs (AMD EPYC).", "Together these used 43 vCPU-hours.", "These runs were for 7 cuts of its faces together."]}}